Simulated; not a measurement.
{"formula": "Cs7Co4Se8", "space_group": "C2/c", "property": "band gap", "method": {"name": "HSE06, without phonons or spin–orbit coupling", "program": "dft", "known_error": "In our tests on 44 magnetic insulators of 3d metals, HSE06 missed the measured gap, mostly an edge of absorption, by 0.7 eV on average, and was usually too wide."}, "notes": ["HSE06 can open a false gap in a magnetic chalcogenide, pnictide or intermetallic compound of V, Cr, Fe, Co or Ni that is really a metal, or make a real gap far too wide: in one of our tests three times the measured one.", "Coordinates of k are in the reciprocal axes of the conventional cell.", "The remaining notes are on the crystal's structure and ground state.", "r²SCAN's large moments can open a gap in a chalcogenide or pnictide of Fe, Co or Ni that is really a metal, as FeSe is, though a real gap may also be over twice as wide.", "r²SCAN+rVV10 can choose the wrong magnetic order, or give one to a crystal that really has none."], "structure": {"cell": {"a": 19.342, "b": 8.747, "c": 17.042, "beta": 117.47}, "sites": [["Cs", "4e", 0, 0.2315, 0.25], ["Cs", "8f", 0.0023, 0.2507, 0.4852], ["Cs", "8f", 0.237, 0.2363, 0.1111], ["Cs", "8f", 0.2406, 0.2456, 0.3616], ["Co", "8f", 0.0584, 0.1631, 0.7259], ["Co", "8f", 0.0596, 0.3726, 0.8335], ["Se", "8f", 0.0776, 0.4318, 0.7033], ["Se", "8f", 0.0798, 0.1036, 0.8759], ["Se", "8f", 0.1343, 0.0093, 0.6851], ["Se", "8f", 0.1403, 0.4743, 0.4513]], "relaxed_in": "r²SCAN+rVV10", "starting_structure": "a calculated one from the Materials Cloud three-dimensional crystals database, as copied in the data set Massive Atomic Diversity"}, "values": {"band_gap_eV": 1.23, "gap_type": "indirect, but nearly direct", "valence_top_at": "zone-boundary point k = (0, 0, 0.5)", "conduction_bottom_at": "zone-boundary point k = (0.5, 0.5, −0.5)", "least_direct_gap_eV": 1.26, "least_direct_gap_at": "zone-boundary point k = (0, 0, 0.5)"}, "ground_state": {"method": "r²SCAN+rVV10", "program": "dft", "energy_above_hull_meV_per_atom": 0, "band_gap_eV": 0.44, "magnetic_order": "antiferromagnetic"}, "run_times": {"this_property": ["HSE06 single point with band energies (38 atoms, 3 k-points, bands at 6 k-points, spin-polarised): 4.7 min on 32 vCPUs (Intel Xeon)."]}}